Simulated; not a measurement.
{"formula": "Na3Ag2IrO6", "space_group": "C2/m", "property": "band gap", "method": {"name": "HSE06, without phonons or spin–orbit coupling", "program": "dft", "known_error": "In our one test on a magnet of a 4d or 5d metal HSE06's gap was about 2 eV wider than the measured one, and in 44 magnetic insulators of 3d metals it missed by 0.7 eV on average."}, "notes": ["Whether the gap is direct is judged in the zone of the magnetic cell, which is twice as large as the crystal's primitive cell and folds its bands.", "HSE06 with spin–orbit coupling isn't set up here for magnets.", "Spin–orbit coupling, which is left out, may change this gap.", "The remaining notes are on the crystal's structure and ground state.", "Without a U, r²SCAN can turn an insulating oxide or halide with moments into a metal.", "The magnetic orders were compared without spin–orbit coupling, which is strong on Ir, and can change which is lowest.", "r²SCAN can give a metal moments that are too large, or that the real one lacks, and can choose the wrong order."], "caution": "Some of these results are doubtful; see the notes after them.", "values": {"band_gap_eV": 0.17, "gap_type": "direct", "least_direct_gap_eV": 0.17, "band_gap_with_spin_orbit_eV": null}, "structure": {"cell": {"a": 6.034, "b": 9.614, "c": 5.678, "beta": 114.71}, "sites": [["Na", "2a", 0, 0, 0], ["Na", "4g", 0, 0.3268, 0], ["Ag", "4h", 0, 0.1666, 0.5], ["Ir", "2d", 0, 0.5, 0.5], ["O", "4i", 0.2899, 0, 0.6837], ["O", "8j", 0.2029, 0.3564, 0.7306]], "relaxed_in": "r²SCAN", "starting_structure": "a calculated one, made by putting other elements into a structure from the Materials Project or the Crystallography Open Database and relaxing it with the learned potential PET-OMat"}, "ground_state": {"method": "r²SCAN", "program": "dft", "energy_above_hull_meV_per_atom": 56, "band_gap_eV": 0.0, "band_gap_with_spin_orbit_eV": 0.0, "magnetic_order": "antiferromagnetic"}, "notes_on_the_results": {"notes": ["HSE06 can hold up moments and open a false gap in a compound of a 4d or 5d metal that is really a metal, as many ruthenates and molybdates are."]}, "run_times": {"this_property": ["HSE06 single point with band energies, 2 runs (24 atoms, 54 k-points, spin-polarised): 3.1 min (bands at 10 k-points) and 3.2 min (bands at 5 k-points) on 16 vCPUs (Intel Xeon).", "HSE06 single point with band energies (24 atoms, 54 k-points, bands at 10 k-points, spin-polarised): 3.0 min on 32 vCPUs (Intel Xeon).", "PBEsol+U single point, 6 runs (24 atoms, 8 k-points, spin-polarised): 13 to 21 s each on 4 vCPUs (Intel Xeon), summing to 94 s.", "PBEsol+U search for the lowest filling of the orbitals (24 atoms, 8 k-points, spin-polarised, light settings): 19 s on 4 vCPUs (Intel Xeon).", "Together these used 3.4 vCPU-hours."]}}